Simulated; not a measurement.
{"formula": "Zr6CuBi2", "space_group": "P-62m", "property": "surface energy and work function", "of": {"face": "(0 0 0 1)", "terminations": ["Zr3Cu, with Zr3Bi2 at 1.91 Å beneath it as cut", "Zr3Bi2, with Zr3Cu at 1.91 Å beneath it as cut"]}, "method": {"name": "r²SCAN on a slab", "program": "dft", "known_error": "In our r²SCAN tests, work functions were 0.2 eV too low on average and up to 0.7 (37 faces of 16 crystals), and five elements' mean surface energies within 21% of measurement; compounds' are untested."}, "notes": ["The surface stress is rough: in our test on one face of a metal, it went from 0.8 to 1.9 N/m with the mesh and the thickness.", "The cut breaks 17.0 Zr–Zr (3.31 to 3.44 Å), 11.3 Zr–Bi (3.06 Å) and 5.7 Zr–Cu (2.66 Å) bonds per nm², for the two new faces together.", "The slab's two sides differ, so its energy and stress are their means, and any pair of numbers is in the order of the terminations.", "The slab is bare and stoichiometric. A learned potential (PET-OMat) chose its cut and starting positions, from which r²SCAN relaxed it, with its middle held. A reconstruction may have been missed, and no other thickness was tried.", "The values leave out spin–orbit coupling."], "structure": {"cell": {"a": 7.82, "c": 3.814}, "sites": [["Zr", "3f", 0.3965, 0, 0], ["Zr", "3g", 0.7632, 0, 0.5], ["Cu", "1a", 0, 0, 0], ["Bi", "2d", "1/3", "2/3", 0.5]], "relaxed_in": "r²SCAN", "starting_structure": "a calculated one from the Materials Project", "slab": {"atoms": 27, "thickness_A": 11.4, "surface_cell": {"a": 7.82, "b": 7.82, "gamma": 120.0}}}, "values": {"mean_surface_energy_J_per_m2": 1.68, "work_function_eV": [3.36, 3.83], "mean_tensile_surface_stress_averaged_over_directions_N_per_m": 1.3, "outer_atoms_move_out_from_slab_middle_A": [{"Zr": -0.23, "Cu": 0.0}, {"Zr": -0.2, "Bi": 0.24}]}, "ground_state": {"method": "r²SCAN", "program": "dft", "energy_above_hull_meV_per_atom": 0, "magnetic_order": "none"}, "run_times": {"this_property": ["The learned potential PET-OMat, first guess at the structure, which DFT may not use (9 atoms): 11 s on 4 vCPUs (AMD EPYC).", "The learned potential PET-OMat, screening and relaxations of candidate slabs, 3 runs (at most 112 atoms): from 39 s (1 face) to 3.4 min (9 faces) on 16 vCPUs (AMD EPYC), summing to 4.8 min.", "r²SCAN relaxation in a fixed cell, 3 runs (cell with vacuum): from 23 s (27 atoms, 25 k-points, 7 steps) to 44 s (27 atoms, 30 k-points, 5 steps) on 16 vCPUs (AMD EPYC), summing to 1.8 min.", "r²SCAN single point, 3 runs (cell with vacuum): from 33 s (27 atoms, 49 k-points) to 43 s (27 atoms, 60 k-points) on 16 vCPUs (AMD EPYC), summing to 1.9 min.", "r²SCAN single point, 3 runs (9 atoms): from 33 s (833 k-points) to 1.9 min (1,050 k-points) on 4 vCPUs (AMD EPYC), summing to 4.2 min.", "Together these used 2.6 vCPU-hours.", "These runs were for 3 cuts of its faces together."]}}